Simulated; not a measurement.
{"formula": "Ca2CuAu3Sn4", "space_group": "P-4m2", "property": "Bader charges", "method": {"name": "r²SCAN, with Bader's analysis of the density", "program": "our DFT code", "known_error": "In our tests on over 100 crystals, our DFT code's and VASP's mean charges of an element differed by 0.01 e in the median, and by about 0.3 e at most, in perchlorates, where our DFT code's match a calculation with all the electrons."}, "notes": ["Sites are numbered by element in the order of the structure's list, and are given only where an element's atoms differ by 0.05 e or more.", "A Bader charge is not an oxidation state: in a salt it's usually smaller, and in an alloy it also counts how the atoms share the space.", "Our own script averages the atoms' charges, and gives any maximum of the density on a bond between two like atoms of a non-metal or metalloid to those atoms.", "Electrons between the atoms, as in an electride, count as an atom's unless the density has a maximum there.", "The values leave out spin–orbit coupling."], "structure": {"cell": {"a": 4.502, "c": 11.582}, "sites": [["Ca", "2g", 0, 0.5, 0.2307], ["Cu", "1a", 0, 0, 0], ["Au", "1b", 0.5, 0.5, 0], ["Au", "2g", 0, 0.5, 0.6462], ["Sn", "1c", 0.5, 0.5, 0.5], ["Sn", "1d", 0, 0, 0.5], ["Sn", "2g", 0, 0.5, 0.8739]], "relaxed_in": "r²SCAN", "starting_structure": "a calculated one from the Alexandria database"}, "values": {"mean_charges_e": {"Ca": 1.46, "Cu": -0.21, "Au": -1.14, "Sn": 0.18}, "charges_of_unlike_sites_e": {"Au1": -1.02, "Au2": -1.2, "Sn1": 0.32, "Sn2": 0.32, "Sn3": 0.03}, "mean_basin_volumes_Å3": {"Ca": 15.6, "Cu": 17.8, "Au": 29.0, "Sn": 24.7}}, "ground_state": {"method": "r²SCAN", "program": "our DFT code", "energy_above_hull_meV_per_atom": 65, "magnetic_order": "none"}, "run_times": {"this_property": ["Our DFT code, r²SCAN single point with Bader charges (10 atoms, 384 k-points): 52 s on 4 vCPUs (AMD EPYC)."]}}